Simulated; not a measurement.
{"material": "amorphous SiO₂/largely crystalline HfO₂ with an oxide layer of 75% Al and 25% Ca", "family": "dipole layers between amorphous silica and largely crystalline hafnia", "design": {"dopant": "Ca", "codopant": "Al", "share": 75}, "added_cations_1e14_per_cm2": {"Al": 5.44, "Ca": 1.81}, "method": "Learned potentials made this structure. NEP89 quenched the two films, and PET-MAD relaxed them, and then, with every mass set to 25 u, melted the middle of the stack at 5000 K, held it at 3200 K for 4.5 ps, cooled it to 1400 K in 9 ps and then to 100 K, and relaxed it. r²SCAN at 500 eV (PAW, Γ point, dipole correction) then relaxed it for up to 12 steps, towards 0.12 eV/Å. Atoms tagged 0 stayed where the potentials put them, and those tagged 2 moved as one body. The undoped stacks' and crystalline oxides' values were calculated beforehand in the DFT code, with the same PAW files. A threshold shift is the vacuum step of a blank, which is the same stack with a layer of HfO₂, less this stack's.", "check_against_measurements": "This method missed its check: for six elements, differences between mean shifts were 0.32 V off, where 0.25 was allowed and predicting no change gives 0.44. That supports a large change's direction, and not its size. The other quantities are unchecked. Measured with Al alone, in other stacks: +40 mV for each 10¹⁴/cm² (Suarez-Segovia et al., IEEE Electron Device Letters), and +0.12 V for 0.56 nm of its oxide (Zheng et al., IEEE Transactions on Electron Devices, 2022). No measured shift was compared for Ca.", "limits": "There is no silicon channel, gate metal or fixed charge, and the layer was put at the interface by hand. The potentials have no explicit long-range electrostatics. PET-MAD's energies favour large dipoles more than r²SCAN's do, so it probably exaggerates differences between layers. The slab's free faces can set its gap. The melt's height is fixed by an assumed volume for each oxide, which the added thickness mostly repeats.", "note": "This is one small glass. Its step scatters from glass to glass by 0.6 to 1.2 V, depending on the layer, so only the mean of many is a prediction. A state's shares are as the DFT code divides it among the atoms, and another division would give other shares.", "zero_of_the_shifts": "The blank only adds HfO₂ to HfO₂, which should shift nothing, yet its vacuum step lies 0.26 ± 0.05 V from that of the stack with no layer, for an unknown cause. So the zero of these shifts is unsure by about that much, and those from the blank were mostly more negative than the measured ones. This layer's mean shift is negative from the blank and positive from the stack with no layer, so the calculation doesn't show which way it moves a threshold.", "threshold_shift_of_all_cells_V": {"mean": -0.211, "standard_error": 0.076, "cells": 126, "mean_from_the_stack_with_no_layer": 0.06}, "r2SCAN": {"vacuum_step_hafnia_less_silica_eV": -0.076, "slab_gap_eV": 3.975, "highest_filled_state_shares": {"O": 0.96, "Si": 0.0, "Hf": 0.04, "Al": 0.0, "Ca": 0.0}, "lowest_empty_state_shares": {"O": 0.67, "Si": 0.15, "Hf": 0.06, "Al": 0.06, "Ca": 0.06}, "threshold_shift_V": -1.753, "largest_force_left_eV_per_angstrom": 0.078, "dopants": {"Al": {"effective_coordination_number": 4.17, "oxygen_bond_angstrom": 1.801, "share_of_its_oxygens_on_Si": 0.38, "share_of_its_oxygens_on_Hf": 0.62}, "Ca": {"effective_coordination_number": 5.1, "oxygen_bond_angstrom": 2.367, "share_of_its_oxygens_on_Si": 0.73, "share_of_its_oxygens_on_Hf": 0.55}}, "Si_O_Si_bridges": 41, "oxygens_on_one_Si": 14, "O_O_bonds": 0}, "structure_from_the_learned_potentials": {"cell_angstrom": [10.5, 10.5, 28.0], "elements": "O O Si O O Si O O O O Si Si O Si O O Si Si Si O Si O O O Si Si O O O O Si Si O O O O Si O O O O O Si O Si Si O Si O O O O Si O O O O O O O O Si O Si Si Si O O Si O O O O O Hf O O O O O O Hf Hf Hf Hf O Hf Hf O O O O O O O Hf O Hf O O O O O O Hf O Hf Hf O O Hf O Hf O O O O O Hf Hf Hf O O Hf O O O Hf O O O Hf Hf O O Hf O O O O Hf Hf O O O O O Al O O O Ca Al Ca Al Al Al O O O O O Al", "tags": "1001110011011110011100101001010001101000000101000011000101100111111101012112212121111221111122222121122112221122212211111111222211122122121122221111111111111111111", "positions_angstrom": [[0.164, 4.414, 11.873], [4.109, 6.675, 7.178], [1.584, 4.051, 7.701], [9.858, 0.363, 13.852], [6.757, 6.745, 11.005], [1.577, 4.463, 11.036], [2.352, 7.379, 5.425], [8.678, 5.124, 7.318], [2.973, 1.93, 15.16], [8.734, 3.264, 9.403], [1.629, 8.667, 6.145], [9.586, 3.832, 13.016], [1.082, 9.158, 12.818], [1.572, 9.202, 9.205], [6.963, 1.543, 10.545], [1.655, 8.47, 7.771], [7.398, 9.168, 8.234], [2.536, 8.736, 13.513], [9.302, 9.858, 10.451], [4.859, 1.668, 12.06], [3.836, 0.393, 6.003], [2.869, 3.189, 7.233], [3.488, 7.979, 12.435], [0.127, 3.354, 7.537], [3.076, 7.177, 11.072], [7.943, 5.652, 5.954], [7.91, 9.407, 5.134], [0.011, 9.276, 9.624], [6.96, 10.434, 7.314], [2.21, 8.184, 10.229], [5.672, 6.67, 7.598], [6.789, 10.482, 5.693], [5.194, 10.15, 5.453], [2.254, 0.157, 9.404], [3.157, 10.172, 13.985], [5.534, 3.272, 6.359], [10.05, 9.354, 13.343], [0.074, 8.82, 5.657], [6.182, 8.06, 8.293], [6.534, 6.389, 6.266], [7.602, 4.289, 5.082], [2.514, 9.981, 5.751], [3.943, 3.288, 6.004], [4.87, 10.489, 9.996], [9.007, 8.393, 5.86], [5.77, 0.608, 11.231], [3.984, 0.674, 7.608], [2.973, 6.073, 6.172], [8.116, 2.613, 6.985], [3.692, 1.853, 5.249], [2.57, 3.344, 11.732], [1.579, 4.318, 9.393], [9.042, 3.619, 7.833], [3.614, 4.779, 5.35], [7.008, 1.477, 5.049], [4.339, 6.739, 10.193], [8.846, 6.849, 5.307], [2.194, 5.901, 11.457], [8.696, 2.903, 12.021], [8.65, 8.45, 7.458], [5.913, 5.393, 8.566], [3.748, 0.843, 9.173], [9.094, 9.061, 11.939], [8.424, 2.21, 10.61], [3.106, 0.323, 15.544], [5.664, 5.803, 10.176], [7.294, 7.554, 13.493], [3.874, 2.369, 9.597], [7.038, 2.917, 5.819], [7.892, 9.427, 9.757], [1.665, 5.462, 6.923], [9.487, 0.94, 10.577], [0.527, 5.956, 22.945], [2.61, 4.645, 15.143], [2.847, 4.136, 18.774], [8.167, 7.697, 20.936], [5.446, 0.702, 21.131], [8.023, 2.056, 16.812], [8.211, 2.446, 22.89], [0.866, 6.075, 16.233], [0.521, 2.456, 22.95], [7.673, 7.782, 15.453], [2.831, 7.503, 18.81], [8.026, 7.668, 18.855], [6.965, 3.554, 15.384], [0.52, 9.459, 22.951], [6.919, 4.197, 22.518], [5.528, 5.906, 17.515], [9.11, 7.523, 17.063], [4.159, 9.034, 19.042], [4.145, 5.913, 19.261], [9.414, 6.109, 19.275], [8.167, 4.195, 20.933], [8.211, 9.442, 22.896], [5.446, 4.202, 21.128], [1.669, 7.707, 22.522], [0.196, 0.704, 21.134], [0.211, 9.052, 16.51], [2.917, 7.713, 20.935], [9.499, 10.499, 16.974], [7.521, 2.091, 14.228], [8.167, 0.694, 20.938], [5.446, 7.705, 21.13], [9.516, 2.479, 19.271], [5.609, 2.265, 17.994], [0.194, 7.707, 21.135], [4.331, 2.453, 21.417], [6.917, 7.698, 22.521], [6.923, 5.945, 18.978], [6.384, 8.08, 17.533], [1.667, 0.707, 22.525], [8.216, 5.941, 22.891], [9.582, 2.451, 21.419], [4.095, 2.532, 19.251], [5.77, 2.45, 22.945], [2.962, 9.458, 22.896], [5.398, 2.332, 16.01], [1.624, 3.244, 17.478], [8.266, 4.143, 18.781], [8.341, 0.72, 15.3], [0.692, 4.042, 16.0], [6.365, 9.821, 11.991], [0.093, 3.159, 14.169], [8.359, 0.897, 18.711], [2.918, 4.205, 20.932], [2.968, 5.957, 22.886], [2.965, 2.46, 22.894], [9.584, 5.951, 21.419], [7.061, 2.523, 19.29], [3.666, 6.942, 16.942], [6.345, 0.329, 18.215], [9.58, 9.454, 21.422], [6.916, 0.697, 22.522], [7.162, 9.669, 15.4], [5.774, 5.951, 22.942], [4.334, 5.954, 21.413], [8.494, 4.685, 13.869], [0.196, 4.202, 21.134], [4.181, 4.253, 17.201], [8.92, 9.462, 19.29], [1.672, 4.204, 22.52], [4.33, 9.454, 21.421], [5.769, 9.45, 22.948], [2.917, 0.711, 20.939], [1.644, 10.301, 16.041], [5.299, 4.179, 14.406], [6.673, 4.112, 17.406], [0.059, 6.223, 17.869], [6.614, 6.094, 15.76], [1.023, 8.086, 18.029], [2.242, 7.756, 14.725], [6.498, 5.482, 13.048], [7.157, 8.294, 11.933], [1.74, 1.718, 13.224], [4.016, 3.457, 15.467], [4.26, 3.042, 11.142], [2.538, 6.347, 15.692], [4.251, 10.298, 16.511], [9.704, 8.434, 14.656], [5.368, 4.48, 11.086], [1.576, 5.747, 18.794], [9.642, 4.596, 17.238], [5.258, 9.523, 17.729]]}, "structure_after_r2SCAN": {"cell_angstrom": [10.5, 10.5, 28.0], "elements": "O O Si O O Si O O O O Si Si O Si O O Si Si Si O Si O O O Si Si O O O O Si Si O O O O Si O O O O O Si O Si Si O Si O O O O Si O O O O O O O O Si O Si Si Si O O Si O O O O O Hf O O O O O O Hf Hf Hf Hf O Hf Hf O O O O O O O Hf O Hf O O O O O O Hf O Hf Hf O O Hf O Hf O O O O O Hf Hf Hf O O Hf O O O Hf O O O Hf Hf O O Hf O O O O Hf Hf O O O O O Al O O O Ca Al Ca Al Al Al O O O O O Al", "tags": "1001110011011110011100101001010001101000000101000011000101100111111101012112212121111221111122222121122112221122212211111111222211122122121122221111111111111111111", "positions_angstrom": [[0.172, 4.553, 11.806], [4.109, 6.675, 7.178], [1.584, 4.051, 7.701], [10.164, 0.382, 13.624], [6.696, 6.766, 10.947], [1.605, 4.466, 11.019], [2.352, 7.379, 5.425], [8.678, 5.124, 7.318], [3.078, 1.83, 14.992], [8.696, 3.327, 9.386], [1.629, 8.667, 6.145], [9.674, 3.817, 12.911], [1.297, 9.112, 12.645], [1.589, 9.167, 9.208], [6.972, 1.589, 10.546], [1.655, 8.47, 7.771], [7.398, 9.168, 8.234], [2.736, 8.68, 13.354], [9.339, 9.866, 10.358], [4.852, 1.652, 12.046], [3.836, 0.393, 6.003], [2.869, 3.189, 7.233], [3.69, 7.961, 12.252], [0.127, 3.354, 7.537], [3.116, 7.129, 10.976], [7.943, 5.652, 5.954], [7.91, 9.407, 5.134], [0.017, 9.293, 9.498], [6.96, 10.434, 7.314], [2.106, 8.063, 10.209], [5.672, 6.67, 7.598], [6.789, 10.482, 5.693], [5.194, 10.15, 5.453], [2.326, 0.084, 9.459], [3.384, 10.093, 13.817], [5.534, 3.272, 6.359], [10.28, 9.347, 13.164], [0.074, 8.82, 5.657], [6.182, 8.06, 8.293], [6.534, 6.389, 6.266], [7.602, 4.289, 5.082], [2.514, 9.981, 5.751], [3.943, 3.288, 6.004], [4.944, 10.489, 9.977], [9.007, 8.393, 5.86], [5.807, 0.624, 11.238], [3.984, 0.674, 7.608], [2.973, 6.073, 6.172], [8.116, 2.613, 6.985], [3.692, 1.853, 5.249], [2.524, 3.283, 11.692], [1.6, 4.342, 9.374], [9.042, 3.619, 7.833], [3.614, 4.779, 5.35], [7.008, 1.477, 5.049], [4.307, 6.714, 10.005], [8.846, 6.849, 5.307], [2.333, 5.835, 11.481], [8.919, 2.795, 11.923], [8.65, 8.45, 7.458], [5.913, 5.393, 8.566], [3.788, 0.818, 9.184], [9.249, 9.116, 11.839], [8.452, 2.203, 10.535], [3.284, 0.228, 15.372], [5.631, 5.79, 10.149], [7.522, 7.566, 13.311], [3.878, 2.344, 9.604], [7.038, 2.917, 5.819], [7.896, 9.365, 9.766], [1.665, 5.462, 6.923], [9.48, 0.948, 10.314], [0.76, 5.816, 22.687], [2.797, 4.538, 14.942], [3.072, 3.998, 18.548], [8.4, 7.557, 20.678], [5.68, 0.562, 20.874], [8.203, 1.936, 16.465], [8.444, 2.305, 22.633], [1.064, 5.974, 16.01], [0.754, 2.316, 22.692], [7.819, 7.737, 15.287], [3.057, 7.374, 18.576], [8.23, 7.54, 18.628], [7.112, 3.268, 15.048], [0.753, 9.318, 22.694], [7.152, 4.056, 22.26], [5.726, 5.764, 17.248], [9.295, 7.416, 16.816], [4.383, 8.908, 18.814], [4.378, 5.783, 19.002], [9.637, 5.999, 19.028], [8.4, 4.054, 20.675], [8.444, 9.302, 22.639], [5.679, 4.061, 20.87], [1.902, 7.567, 22.264], [0.43, 0.564, 20.876], [0.39, 8.939, 16.355], [3.15, 7.573, 20.678], [9.703, 10.419, 16.762], [7.635, 1.8, 13.898], [8.4, 0.553, 20.68], [5.679, 7.565, 20.872], [9.722, 2.341, 18.996], [5.808, 2.156, 17.725], [0.427, 7.566, 20.878], [4.564, 2.312, 21.159], [7.15, 7.557, 22.263], [7.15, 5.79, 18.689], [6.595, 7.983, 17.344], [1.9, 0.566, 22.268], [8.449, 5.801, 22.633], [9.815, 2.311, 21.162], [4.327, 2.402, 19.006], [6.003, 2.31, 22.687], [3.196, 9.318, 22.638], [5.53, 2.147, 15.752], [1.849, 3.093, 17.279], [8.473, 4.038, 18.506], [8.559, 0.568, 15.051], [0.919, 3.93, 15.823], [6.432, 9.842, 11.974], [0.197, 3.134, 14.019], [8.573, 0.764, 18.471], [3.151, 4.064, 20.674], [3.201, 5.817, 22.628], [3.198, 2.32, 22.636], [9.817, 5.81, 21.161], [7.28, 2.432, 18.981], [3.861, 6.821, 16.706], [6.562, 0.229, 17.97], [9.813, 9.313, 21.165], [7.149, 0.557, 22.265], [7.307, 9.601, 15.258], [6.007, 5.81, 22.684], [4.568, 5.813, 21.156], [8.486, 4.556, 13.74], [0.429, 4.061, 20.876], [4.4, 4.108, 16.965], [9.156, 9.32, 19.026], [1.905, 4.064, 22.262], [4.563, 9.314, 21.163], [6.002, 9.31, 22.691], [3.15, 0.571, 20.681], [1.827, 10.161, 15.828], [5.43, 4.013, 14.169], [6.922, 4.02, 17.033], [0.303, 6.115, 17.656], [6.586, 6.176, 15.434], [1.223, 7.934, 17.832], [2.431, 7.658, 14.519], [6.465, 5.598, 13.072], [7.193, 8.31, 11.798], [1.772, 1.574, 13.119], [4.172, 3.319, 15.25], [4.244, 3.036, 11.153], [2.727, 6.243, 15.472], [4.424, 10.203, 16.34], [9.884, 8.471, 14.476], [5.304, 4.497, 11.074], [1.812, 5.612, 18.557], [9.884, 4.49, 17.027], [5.473, 9.42, 17.516]]}, "run_times": ["melt and quench of 2 cells with the learned potential PET-MAD, 64 runs (163 atoms): 1,989 to 5,285 s each on 4 vCPUs (AMD EPYC, Intel Xeon).", "r²SCAN relaxation, 127 runs (163 atoms): 100 to 832 s each on 16 vCPUs (AMD EPYC, Intel Xeon).", "HSE06 single point, 4 runs (163 atoms): 403 to 799 s each on 16 vCPUs (AMD EPYC, Intel Xeon)."]}